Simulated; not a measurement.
{"material": "amorphous Hf₀.₅Sc₀.₅O₁.₀₇N₀.₄₆ on GaN", "family": "amorphous insulators on GaN and silicon carbide", "design": {"channel": "GaN", "host": "Sc", "guest": "Hf", "share": 0.5, "nitrogen": 0.3}, "what": "one cell of amorphous Hf₀.₅Sc₀.₅O₁.₀₇N₀.₄₆", "formula": "Hf21Sc21N19O45", "method": "Quenched from the melt with the learned potential PET-MAD, which also gave the vibrations, and relaxed with its cell in r²SCAN (our DFT code). The gap with vibrations is from one snapshot, so its difference from the gap at rest is noisy. A gap is at Γ. It passes over one filled level for every 20 anions, and up to as many empty ones that are spread over fewer than ten atoms. The optical permittivity is from r²SCAN in VASP.", "check_against_measurements": {"summary": "Barriers for holes were compared with 18 photoemission values from three groups, mostly of simple oxides on GaN. A change of insulator within one group's values was 0.63 eV off, against 1.03 eV for predicting no change, but among the metal oxides alone it was hardly better than predicting no change. Barriers for electrons failed the same check (1.6 eV off, no better than no change), and oxynitrides, the interface's own dipole and the other properties are unchecked.", "properties": {"barrier for holes": {"bar": "missed, with an error in a change of 0.63 eV, where 0.5 was allowed and predicting no change gives 1.03", "least_change_taken_as_resolved": "0.65 eV"}}, "failed": {"barrier for electrons": "an error in a change of 1.63 eV, against a bar of 0.50 and 1.60 for predicting no change"}}, "known_limit": "Against 12 measured cases on GaN and SiC, ten of this method's conduction edges were within about 0.8 eV, as often high as low. MgO's was about 3 eV too low, and that of an oxide of Al and Ti 1.5 eV too high. So a change in the barrier for electrons between insulators was no better than predicting none.", "caveats": ["By our own rule, a cell is partly crystallised if its cations' strongest Bragg peak is over half a perfect crystal's. Glassy ones have 0.15 to 0.4 of it, and some lie between.", "The hybrid's gaps of these glasses can miss those of real films by about 2 eV either way. Silica's is 9.9 eV against a measured 8.9 (Afanas'ev and Stesmans, 2000), and MgO's barriers on GaN are 2.3 eV for holes and 0.1 for electrons, against a measured 1.2 and 2.8 (Supardan and colleagues, 2019)."], "quench_ps": 13.8, "partly_crystallised": false, "density_g_cm3": 6.948, "optical_permittivity_zz": 5.09, "gap_ev": {"r2scan": 3.041, "hse06": 3.901, "dielectric_dependent_pbe0": 4.215, "dielectric_dependent_pbe0_with_vibrations": 3.994}, "cations": {"Hf": {"anions_around": 5.952, "median_bond_angstrom": 2.123}, "Sc": {"anions_around": 5.857, "median_bond_angstrom": 2.134}}, "largest_force_left_ev_angstrom": 0.032, "structure_from_learned_potential": {"lattice_angstrom": [[11.098, 0.0, 0.0], [0.0, 11.098, 0.0], [0.0, 0.0, 11.098]], "sites_fractional": [["O", 0.9485, 0.5636, 0.4833], ["Hf", 0.6881, 0.2107, 0.5701], ["Sc", 0.8847, 0.4653, 0.6442], ["Sc", 0.4021, 0.5803, 0.4377], ["Hf", 0.1185, 0.7029, 0.7368], ["Hf", 0.1983, 0.4081, 0.6343], ["O", 0.3856, 0.9817, 0.3178], ["O", 0.2727, 0.4485, 0.4395], ["O", 0.9942, 0.7966, 0.6339], ["N", 0.4809, 0.6393, 0.834], ["O", 0.7321, 0.6505, 0.4301], ["O", 0.9656, 0.1649, 0.9118], ["Sc", 0.8482, 0.7284, 0.7747], ["Sc", 0.9433, 0.2432, 0.4485], ["N", 0.5551, 0.5618, 0.0523], ["Sc", 0.3883, 0.725, 0.7039], ["Hf", 0.4183, 0.8034, 0.2599], ["Sc", 0.7962, 0.4815, 0.3921], ["Hf", 0.1314, 0.6038, 0.4154], ["Hf", 0.9974, 0.2284, 0.7267], ["O", 0.5831, 0.2894, 0.2058], ["O", 0.0975, 0.2399, 0.3389], ["O", 0.6574, 0.0507, 0.2317], ["N", 0.334, 0.2253, 0.3225], ["N", 0.2107, 0.6063, 0.6047], ["Hf", 0.5041, 0.4626, 0.1979], ["Sc", 0.8929, 0.7413, 0.4807], ["N", 0.5703, 0.8445, 0.3973], ["O", 0.29, 0.7042, 0.3611], ["Sc", 0.4761, 0.973, 0.4998], ["N", 0.6099, 0.1416, 0.7629], ["O", 0.4418, 0.0683, 0.0946], ["Sc", 0.7071, 0.9538, 0.0802], ["O", 0.6704, 0.4088, 0.867], ["O", 0.4984, 0.6357, 0.2831], ["Sc", 0.749, 0.2222, 0.2001], ["N", 0.2533, 0.8286, 0.7797], ["Hf", 0.9761, 0.9745, 0.9215], ["Sc", 0.9133, 0.7372, 0.0385], ["N", 0.2072, 0.5999, 0.9052], ["O", 0.6583, 0.0157, 0.5499], ["O", 0.0677, 0.764, 0.1315], ["N", 0.0369, 0.348, 0.5886], ["Sc", 0.2617, 0.0096, 0.1243], ["Hf", 0.5195, 0.0818, 0.9271], ["O", 0.8429, 0.9452, 0.7894], ["O", 0.0572, 0.0891, 0.512], ["O", 0.8703, 0.3399, 0.2919], ["N", 0.8545, 0.1447, 0.6415], ["Hf", 0.3741, 0.5222, 0.9528], ["Sc", 0.7733, 0.2564, 0.9015], ["O", 0.9776, 0.5815, 0.76], ["O", 0.4166, 0.4048, 0.8253], ["N", 0.3049, 0.262, 0.6062], ["O", 0.322, 0.8288, 0.1075], ["O", 0.0395, 0.7517, 0.3754], ["Sc", 0.624, 0.7324, 0.5503], ["Hf", 0.2078, 0.338, 0.2152], ["O", 0.8021, 0.8325, 0.2691], ["Hf", 0.4127, 0.3089, 0.4662], ["Sc", 0.7333, 0.5148, 0.0083], ["O", 0.7623, 0.8156, 0.6265], ["O", 0.8062, 0.3415, 0.0637], ["O", 0.089, 0.4914, 0.2747], ["Hf", 0.2012, 0.1004, 0.4025], ["N", 0.7492, 0.6992, 0.9382], ["O", 0.5779, 0.8133, 0.1385], ["O", 0.8954, 0.358, 0.7998], ["O", 0.143, 0.9918, 0.2705], ["O", 0.6885, 0.1329, 0.0159], ["O", 0.8933, 0.9291, 0.4475], ["Hf", 0.2547, 0.0035, 0.7308], ["Sc", 0.9988, 0.88, 0.2479], ["Hf", 0.5786, 0.497, 0.7362], ["Sc", 0.1435, 0.2142, 0.9625], ["O", 0.1502, 0.9878, 0.985], ["N", 0.3542, 0.1089, 0.8415], ["O", 0.5107, 0.4409, 0.3873], ["O", 0.2309, 0.1865, 0.1111], ["N", 0.0826, 0.3596, 0.0619], ["N", 0.0086, 0.788, 0.8897], ["O", 0.4924, 0.6094, 0.5913], ["O", 0.9286, 0.5514, 0.0185], ["N", 0.7825, 0.3624, 0.5253], ["Hf", 0.6678, 0.9622, 0.7309], ["Hf", 0.5759, 0.735, 0.9641], ["Hf", 0.4821, 0.1376, 0.2545], ["Sc", 0.4311, 0.2477, 0.7389], ["N", 0.5913, 0.9188, 0.9023], ["O", 0.077, 0.0456, 0.7424], ["O", 0.1481, 0.335, 0.811], ["O", 0.7765, 0.5526, 0.2073], ["N", 0.8872, 0.9353, 0.0733], ["O", 0.2996, 0.0058, 0.5524], ["Hf", 0.9447, 0.984, 0.6133], ["Hf", 0.7271, 0.9688, 0.3813], ["N", 0.3432, 0.4415, 0.127], ["O", 0.731, 0.5856, 0.6866], ["Hf", 0.9519, 0.4376, 0.1583], ["Sc", 0.676, 0.7034, 0.2601], ["Sc", 0.182, 0.7786, 0.9871], ["Sc", 0.0589, 0.4781, 0.9056], ["O", 0.5313, 0.1628, 0.4458], ["O", 0.5109, 0.8595, 0.651], ["O", 0.5481, 0.3445, 0.6229], ["O", 0.7847, 0.1484, 0.3912]]}, "structure_after_r2scan": {"lattice_angstrom": [[11.008, -0.186, -0.076], [-0.186, 11.135, -0.104], [-0.076, -0.104, 11.076]], "sites_fractional": [["O", 0.9724, 0.5729, 0.5014], ["Hf", 0.6764, 0.2123, 0.585], ["Sc", 0.8922, 0.4665, 0.6366], ["Sc", 0.4181, 0.5902, 0.4202], ["Hf", 0.1198, 0.6957, 0.7416], ["Hf", 0.2033, 0.4086, 0.6622], ["O", 0.408, 0.9784, 0.3162], ["O", 0.2925, 0.4587, 0.4033], ["O", 0.9979, 0.7926, 0.64], ["N", 0.4734, 0.6376, 0.8246], ["O", 0.738, 0.6312, 0.4306], ["O", 0.9561, 0.1629, 0.9108], ["Sc", 0.8505, 0.731, 0.7795], ["Sc", 0.9399, 0.255, 0.4395], ["N", 0.5444, 0.5562, 0.0316], ["Sc", 0.3885, 0.7233, 0.693], ["Hf", 0.4215, 0.8052, 0.2527], ["Sc", 0.7281, 0.4516, 0.3819], ["Hf", 0.1403, 0.6023, 0.4241], ["Hf", 0.9915, 0.2209, 0.721], ["O", 0.5962, 0.2894, 0.2082], ["O", 0.0989, 0.2522, 0.3484], ["O", 0.6549, 0.0406, 0.236], ["N", 0.3384, 0.2224, 0.325], ["N", 0.2201, 0.5982, 0.6136], ["Hf", 0.5119, 0.4611, 0.1814], ["Sc", 0.9028, 0.7333, 0.4727], ["N", 0.5784, 0.8248, 0.3951], ["O", 0.3038, 0.7176, 0.3714], ["Sc", 0.4783, 0.959, 0.4937], ["N", 0.6029, 0.1474, 0.7638], ["O", 0.438, 0.0813, 0.0935], ["Sc", 0.7013, 0.9553, 0.0747], ["O", 0.6635, 0.4084, 0.8586], ["O", 0.489, 0.6309, 0.2586], ["Sc", 0.7584, 0.2137, 0.1882], ["N", 0.2566, 0.8244, 0.7804], ["Hf", 0.9736, 0.9748, 0.929], ["Sc", 0.9107, 0.7434, 0.0485], ["N", 0.1969, 0.597, 0.9074], ["O", 0.6521, 0.0238, 0.5342], ["O", 0.0704, 0.7726, 0.138], ["N", 0.0395, 0.3538, 0.5983], ["Sc", 0.2589, 0.0208, 0.1405], ["Hf", 0.5139, 0.0777, 0.9241], ["O", 0.8396, 0.9268, 0.7976], ["O", 0.0504, 0.1139, 0.541], ["O", 0.8582, 0.3473, 0.2929], ["N", 0.8331, 0.1187, 0.6598], ["Hf", 0.3637, 0.5168, 0.9444], ["Sc", 0.7683, 0.2556, 0.895], ["O", 0.97, 0.5801, 0.7711], ["O", 0.3851, 0.4066, 0.8019], ["N", 0.297, 0.2685, 0.5893], ["O", 0.3213, 0.8398, 0.1074], ["O", 0.0547, 0.7489, 0.3777], ["Sc", 0.6364, 0.7272, 0.5521], ["Hf", 0.2131, 0.3473, 0.2218], ["O", 0.8164, 0.8153, 0.28], ["Hf", 0.4183, 0.3232, 0.4615], ["Sc", 0.7284, 0.5127, 0.0055], ["O", 0.7754, 0.8377, 0.6015], ["O", 0.8066, 0.3418, 0.0566], ["O", 0.0922, 0.4959, 0.2783], ["Hf", 0.1986, 0.126, 0.4287], ["N", 0.7476, 0.6959, 0.9382], ["O", 0.5819, 0.8094, 0.1328], ["O", 0.8892, 0.3523, 0.7915], ["O", 0.1525, 0.0044, 0.2952], ["O", 0.6864, 0.1317, 0.016], ["O", 0.9201, 0.9301, 0.4424], ["Hf", 0.249, 0.9962, 0.7313], ["Sc", 0.0112, 0.8847, 0.2652], ["Hf", 0.5762, 0.5047, 0.733], ["Sc", 0.1321, 0.2159, 0.9718], ["O", 0.1475, 0.9923, 0.9955], ["N", 0.3504, 0.1091, 0.8359], ["O", 0.5389, 0.4481, 0.3816], ["O", 0.2187, 0.1914, 0.121], ["N", 0.0736, 0.3617, 0.0694], ["N", 0.0071, 0.7886, 0.8975], ["O", 0.4952, 0.606, 0.5848], ["O", 0.9235, 0.5572, 0.0343], ["N", 0.7831, 0.3507, 0.5248], ["Hf", 0.6766, 0.972, 0.7236], ["Hf", 0.5743, 0.7335, 0.9569], ["Hf", 0.4917, 0.1404, 0.2583], ["Sc", 0.423, 0.2448, 0.7318], ["N", 0.5922, 0.9196, 0.8949], ["O", 0.0721, 0.0378, 0.7513], ["O", 0.1392, 0.3277, 0.8207], ["O", 0.7263, 0.5336, 0.203], ["N", 0.8827, 0.9373, 0.0809], ["O", 0.3052, 0.0087, 0.5579], ["Hf", 0.943, 0.9722, 0.6187], ["Hf", 0.7451, 0.9651, 0.381], ["N", 0.3457, 0.4284, 0.1125], ["O", 0.7273, 0.599, 0.6823], ["Hf", 0.951, 0.4418, 0.167], ["Sc", 0.6729, 0.7019, 0.2676], ["Sc", 0.1792, 0.7841, 0.9925], ["Sc", 0.0437, 0.4763, 0.9113], ["O", 0.5411, 0.1837, 0.4458], ["O", 0.5225, 0.8556, 0.6445], ["O", 0.5445, 0.349, 0.6239], ["O", 0.8249, 0.1295, 0.3565]]}, "run_times": ["r²SCAN and HSE06 on the channel's crystal in our DFT code (4 atoms): 11 s on 16 vCPUs (Intel Xeon).", "melt, quench and vibrations of the glass with PET-MAD, 6 runs (106 atoms): 1,974 to 2,204 s each on 4 vCPUs (AMD EPYC).", "r²SCAN relaxation of the glass in our DFT code, 6 runs (106 atoms): 288 to 618 s each on 16 vCPUs (Intel Xeon).", "levels of the glass in our DFT code, once with HSE06 and twice with dielectric-dependent PBE0, 6 runs (106 atoms): 526 to 1,512 s each on 16 vCPUs (Intel Xeon).", "melt and quench of the insulator on the channel with PET-MAD, 10 runs (287 atoms): 548 to 1,653 s each on 16 vCPUs (AMD EPYC, Intel Xeon).", "r²SCAN relaxation of the stack in our DFT code, 10 runs (377 atoms): 414 to 1,389 s each on 16 vCPUs (Intel Xeon)."]}